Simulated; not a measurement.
{"formula": "Ca", "space_group": "Fm-3m", "property": "the elastic constants, and the bulk, shear and Young's moduli", "method": {"name": "small strains, starting from the crystal as relaxed in revTPSS", "program": "VASP 6.6.1", "run_in": "revTPSS", "as_run": ["VASP strained the relaxed crystal, in revTPSS."], "in_general": "The cell is strained slightly along each independent direction, its atoms are relaxed, and the elastic constants are read from the stresses, in the ground state's own method and magnetic order. The moduli are Hill's means for a dense polycrystal at 0 K. They say how a perfect crystal gives at first, and nothing of when it yields or breaks. Our DFT code, VASP or ABINIT gives the forces and stresses, and our own scripts fit the constants to them. Outside our DFT code they also relax the atoms, and they correct VASP's stress for its cutoff."}, "notes": ["VASP strained the relaxed crystal, in revTPSS."], "caution": "Some of these results are doubtful; see the notes after them.", "structure": {"cell": {"a": 5.517}, "sites": [["Ca", "4a", 0, 0, 0]], "relaxed_in": "revTPSS", "starting_structure": "a measured one from the Crystallography Open Database"}, "values": {"bulk_modulus_in_GPa": 17, "shear_modulus_in_GPa": 9, "Young's_modulus_in_GPa": 23}, "notes_on_the_results": {"notes": ["Elastic constants in GPa (atoms relaxed under strains of about 2%): C₁₁ = 22.6, C₁₂ = 14.7, C₄₄ = 15.4.", "A polycrystal, by Hill's mean: bulk modulus 17.3 GPa, shear modulus 8.9 GPa, Young's modulus 22.9 GPa, Poisson's ratio 0.28. The crystal is so anisotropic that the mean is only a rough guide, since Reuss's and Voigt's bounds put the shear modulus between 7.1 and 10.8 GPa."]}, "run_times": {"this_calculation": ["The learned potential PET-OMat, finite-difference Hessian to precondition DFT's relaxation, 2 runs (1 atom): 1 s each on 4 vCPUs (AMD EPYC).", "VASP, revTPSS relaxation in a fixed cell for the elastic constants, 2 runs (1 atom, 21×21×21 k-mesh, 1 step): 81 s to 1.7 min each on 16 vCPUs.", "Together these used 49 vCPU-minutes."]}}